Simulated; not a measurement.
{"formula": "C4H14N2O16Se6Zn2", "space_group": "P-1", "property": "refractive index and optical absorption", "method": {"name": "r²SCAN+rVV10 by independent particles, moved to HSE06's gap, without excitons, local fields, phonons or spin–orbit coupling", "program": "dft", "known_error": "In our tests on 54 crystals with direct gaps over 1.2 eV, it missed the refractive index measured below the gap by 3% on average, while Abbe numbers were about a quarter too high, and absorption near the edge was often only half the measured."}, "notes": ["Local fields, which are strong in a molecule or a molecular ion, would lower the index most along its bonds, and can halve the birefringence, though they hardly changed a carbonate's.", "Coordinates of k are in the reciprocal axes of the conventional cell.", "The remaining notes are on the crystal's structure and ground state.", "The gap in r²SCAN+rVV10 is typically 20 to 30% too narrow, by our tests."], "structure": {"cell": {"a": 7.435, "b": 8.508, "c": 9.296, "alpha": 115.55, "beta": 93.74, "gamma": 114.66}, "sites": [["N", "2i", 0.1323, 0.1492, 0.1677], ["H", "2i", 0.0341, 0.8533, 0.1064], ["H", "2i", 0.0754, 0.739, 0.8191], ["H", "2i", 0.1751, 0.1972, 0.2938], ["H", "2i", 0.1841, 0.9871, 0.8557], ["H", "2i", 0.2428, 0.262, 0.1521], ["H", "2i", 0.0488, 0.5828, 0.1563], ["H", "2i", 0.2983, 0.994, 0.1177], ["Zn", "2i", 0.2907, 0.3889, 0.6927], ["C", "2i", 0.0785, 0.8817, 0.8884], ["C", "2i", 0.1396, 0.9595, 0.0741], ["Se", "2i", 0.1853, 0.921, 0.5041], ["Se", "2i", 0.3535, 0.6103, 0.0859], ["Se", "2i", 0.3632, 0.6564, 0.5373], ["O", "2i", 0.0209, 0.2797, 0.5153], ["O", "2i", 0.1702, 0.4484, 0.898], ["O", "2i", 0.1888, 0.6147, 0.2154], ["O", "2i", 0.1957, 0.1114, 0.6752], ["O", "2i", 0.3877, 0.6695, 0.7226], ["O", "2i", 0.3902, 0.9043, 0.6092], ["O", "2i", 0.3975, 0.2873, 0.4824], ["O", "2i", 0.4218, 0.4642, 0.1271]], "relaxed_in": "r²SCAN+rVV10", "starting_structure": "a measured one from the Crystallography Open Database"}, "values": {"refractive_index_at_long_wavelengths": 1.8, "electronic_permittivity": 3.25, "refractive_index_at_589_nm": 1.83, "refractive_index_at_589_nm_by_polarisation": {"at 53° from b": 1.79, "at 14° from c": 1.81, "at 26° from a": 1.9}, "birefringence_at_long_wavelengths": 0.094, "birefringence_at_589_nm": 0.103, "abbe_number": 39, "onset_of_direct_absorption_at_1_per_μm_eV": 5.28, "onset_above_band_gap_eV": 0.07, "onset_of_direct_absorption_at_10_per_μm_eV": 5.64, "direct_absorption_at_589_nm_per_μm": 0, "efficiency_of_an_ideal_solar_cell_0.5_μm_thick_by_direct_absorption_percent": 0.0}, "ground_state": {"method": "r²SCAN+rVV10", "program": "dft", "energy_above_hull_meV_per_atom": 312, "magnetic_order": "none"}, "notes_on_the_results": {"notes": ["Every transition is moved up by 1.10 eV, which makes the least direct gap 5.21 eV, as in HSE06. That is also its band gap.", "The transition across r²SCAN+rVV10's least direct gap, at the zone-boundary point k = (0.5, −0.5, 0), is forbidden or nearly so: its Kane energy 2|p|²/m is under 0.01 eV. The first transition at that point whose mean Kane energy is 1 eV or more lies 1.77 eV higher.", "Some polarisation reaches 1 per μm at 5.27 eV, and at 5.58 eV all of them do, a spread of 0.31 eV. The first polarisation lies at 18° from b and the last at 37° from c, 86° apart.", "Up to 12 eV, the mean ε₂, smoothed by 0.1 eV, has a peak of 3.2 at 8.4 eV.", "The onsets share the error of HSE06's gap. In our tests on crystals other than halides to which it gave 4 to 6 eV, HSE06 missed 14 measured band gaps by 0.4 eV on average, nearly always too narrow, and 28 edges of absorption by as much, either way."]}, "run_times": {"this_property": ["HSE06 single point with band energies (44 atoms, 12 k-points, bands at 6 k-points): 32 s on 16 vCPUs (AMD EPYC).", "r²SCAN+rVV10 single point with independent-particle optics (44 atoms, 48 k-points, 238 bands, k·p interpolation between the k-points): 75 s on 16 vCPUs (AMD EPYC).", "r²SCAN+rVV10 single point with independent-particle optics (44 atoms, 48 k-points, 1 k-point for the optics, 68 empty bands): 41 s on 16 vCPUs (AMD EPYC).", "Together these used 39 vCPU-minutes."]}}